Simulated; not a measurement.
{"formula": "Ca2MgBiN", "space_group": "P4/mmm", "property": "optical response and colour of a metal", "method": {"name": "r²SCAN", "program": "dft", "known_error": "In our tests on 21 metals, its reflectance near 633 nm missed the measured one by 4 percentage points in the median, but by 19 to 28 in copper, TiN and AuAl₂, and in an earlier test by 38 in VN."}, "notes": ["The spectrum is that of independent particles, without local fields or spin–orbit coupling. The free electrons' damping isn't calculated, but taken as 0.1 eV. The transitions between bands are smeared by 0.1 eV, and their lifetimes, which would smooth peaks and dips, are left out.", "A reflectance is a flat surface's at normal incidence, and the colour is that of its mirror reflection in daylight. They and ε are means over polarisations. The film is free-standing and has that mean ε, and the sunlight is AM1.5G. The sphere is far smaller than the wavelength, and a value for a range is a mean over photon energy."], "caution": "Some of these results are doubtful; see the notes after them.", "values": {"unscreened_plasma_energy_of_free_electrons_eV": null, "polarisation_of_plasmon_and_onset": "none, as they are those of the mean ε", "lowest_plasmon_eV": null, "interband_onset_eV": null, "reflectance_percent": {"450 nm": 37, "550 nm": 33, "633 nm": 31, "650 nm": 31}, "permittivity_at_633_nm": {"ε1": 11, "ε2": 3.9}, "interband_ε2": {"0.5 eV": 4.4, "0.75 eV": 4.2, "1 eV": 3.8, "1.25 eV": 3.5, "1.5 eV": 3.6, "2 eV": 3.9, "3 eV": 12, "5 eV": 11}, "colour_CIELAB": {"L*": 64, "a*": -1, "b*": -5, "C*": 5}, "sunlight_absorbed_by_an_opaque_piece_percent": 68, "daylight_through_a_10_nm_film_percent": 50, "width_of_hyperbolic_range_eV": 0.0, "absorption_of_a_small_sphere_in_water_um2_per_um3": {"400 to 700 nm": 5.3, "700 to 1350 nm": 2.6}, "mean_interband_ε2_from_800_to_2500_nm": 3.9}, "structure": {"cell": {"a": 4.936, "c": 4.358}, "sites": [["Ca", "2e", 0, 0.5, 0.5], ["Mg", "1a", 0, 0, 0], ["Bi", "1c", 0.5, 0.5, 0], ["N", "1b", 0, 0, 0.5]], "relaxed_in": "r²SCAN", "starting_structure": "a calculated one from the Alexandria database"}, "ground_state": {"method": "r²SCAN", "program": "dft", "energy_above_hull_meV_per_atom": 43, "magnetic_order": "none"}, "notes_on_the_results": {"notes": ["In this method it is a semimetal, whose few free carriers depend on how the Fermi level is smeared. Their plasma energy comes out about 0.7 eV (0.6 across c and 0.8 along c), which is too rough to count as a value, and the plasmon gets none either.", "Up to 8 eV, the mean ε₂ of the transitions between bands has local peaks of 17 at 3.3 eV and 11 at 5.0 eV. It is already over 1 at 0.3 eV, the lowest energy that is looked at, so no onset is given.", "At 633 nm, depending on the polarisation, it reflects 33% across c and 27% along c, a contrast of 5 points by the unrounded values.", "The absorption of a small sphere of it in water has no strong, clear peak between 0.5 and 5 eV, but rises to 45 μm² per μm³ by 5 eV. The sphere's plasmon needs ε₁ near −3.5 and a small ε₂.", "From 3.69 eV to 4.49 eV, ε₁ is negative for one polarisation and positive for another, and that is the widest of several such stretches. But to count as hyperbolic it has to be larger in size than ε₂ in both, and no such range is 0.05 eV wide. Within that stretch it comes nearest at 3.96 eV, where ε is −4.4 + 11i across c and 4.3 + 10i along c.", "The remaining notes are on the crystal's structure and ground state.", "The ground state's bands, in r²SCAN, touch or overlap only slightly, and that functional can close a real gap."]}, "run_times": {"this_property": ["r²SCAN single point with independent-particle optics (5 atoms, 288 k-points, 41 empty bands): 3.8 min on 4 vCPUs (AMD EPYC)."]}}